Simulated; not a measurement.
{"formula": "Cu2ZnSbS4", "space_group": "I-42m", "property": "Bader charges", "method": {"name": "r²SCAN, with Bader's analysis of the density", "program": "our DFT code", "known_error": "In our tests on over 100 crystals, our DFT code's and VASP's mean charges of an element differed by 0.01 e in the median, and by about 0.3 e at most, in perchlorates, where our DFT code's match a calculation with all the electrons."}, "notes": ["A Bader charge is not an oxidation state: in a salt it's usually smaller, and in an alloy it also counts how the atoms share the space.", "Our own script averages the atoms' charges, and gives any maximum of the density on a bond between two like atoms of a non-metal or metalloid to those atoms.", "Electrons between the atoms, as in an electride, count as an atom's unless the density has a maximum there.", "The values leave out spin–orbit coupling."], "structure": {"cell": {"a": 5.49, "c": 10.847}, "sites": [["Cu", "4d", 0, 0.5, 0.25], ["Zn", "2a", 0, 0, 0], ["Sb", "2b", 0, 0, 0.5], ["S", "8i", 0.2323, 0.2323, 0.1373]], "relaxed_in": "r²SCAN", "starting_structure": "a calculated one from the Open Quantum Materials Database"}, "values": {"mean_charges_e": {"Cu": 0.56, "Zn": 0.93, "Sb": 1.28, "S": -0.83}, "mean_basin_volumes_Å3": {"Cu": 13.9, "Zn": 13.3, "Sb": 23.1, "S": 24.8}}, "ground_state": {"method": "r²SCAN", "program": "our DFT code", "energy_above_hull_meV_per_atom": 101, "magnetic_order": "none"}, "run_times": {"this_property": ["Our DFT code, r²SCAN single point with Bader charges (8 atoms, 600 k-points): 24 s on 4 vCPUs (AMD EPYC)."]}}